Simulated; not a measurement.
{"material": "amorphous Al₈₀La₂₀ oxide", "family": "amorphous high-κ oxides", "design": {"base": "Al", "second": "La", "second_percent": 20, "third": null, "third_percent": 0, "fourth": null, "fourth_percent": 0, "nitrogen": 0}, "nominal_atomic_percent": {"Al": 32.0, "La": 8.0, "O": 60.0}, "method": "The learned potential PET-MAD-S 1.6 cooled 6 melts of about 100 atoms (starting temperature 3300 to 3700 K) at 72 to 81 K/ps, with its pressure corrected to DFT's, to 45% of their starting temperature, and then to 300 K in a few ps. r²SCAN+rVV10 then relaxed each glass's atoms and volume at 0 K. Springs kept the hot anions from pairing. So fast a quench leaves more disorder than a real glass has, and the composition may really crystallise or unmix. VASP then calculated the cells in r²SCAN+rVV10 at one k-point, without spin. A cell counts as relaxed if no force is over 0.15 eV/Å. A learned potential proposes how the ions follow a strain or a field, and directions in which it slides are pinned. That can leave one cell's modulus a fifth too high. The moduli are Voigt's averages, an upper bound. Neighbours are counted within 1.32 times the cation's usual distance to its three nearest anions, and their means are over the cations. The mean bond length averages each kind of bond's median. The formation energy is from the elements' crystals and molecules, whose runs had their own cutoff and k-meshes, with no correction. ε∞ and the Born charges are plain r²SCAN's. The spectrum is VASP's r²SCAN+U, with a U of 3 eV on La's 4f shell, in Dudarev's form. It is of independent electrons on a 2×2×2 mesh, with the empty bands raised by HSE06's shift from r²SCAN+U's levels. Tauc's line is fitted where α is 30,000 to 200,000 per cm, and no gap is given where it ends well below the cells' lowest transitions. The index is at 633 nm, from ε∞ in a finite field, with that spectrum's dispersion.", "check_against_measurements": {"summary": "Against measurements on dense films and bulk glasses of oxides and oxynitrides, this method's mean error, and its root-mean-square error in a change, were: density 1% low and 5% (45 cases); Young's modulus 18% low and 21% (29 cases); index 1% high and 3% (34 cases); dielectric constant κ 3% low and 37% (76 cases); Tauc gap 13% low and 23% (31 cases, and 1 with no value). Over amorphous materials of all sorts, they were 1% high and 2% for 50 bond lengths, and 1% high and 13% for 53 coordination numbers. No formation energy or thermal conductivity was compared. Those cases had no U on La, so the Tauc gap and the index with it haven't been compared with measurements.", "properties": {"density": {"bar": "met", "least_change_taken_as_resolved": "12%"}, "Young's modulus": {"bar": "missed, with an error in a change of 21% (23% among films), against a bar of 11% and 64% for predicting no change", "least_change_taken_as_resolved": "26%"}, "refractive index": {"bar": "missed, with an error in a change of 4.1% among films, against a bar of 3.5% and 19% for predicting no change", "least_change_taken_as_resolved": "7%"}, "dielectric constant κ": {"bar": "missed, with an error in a change of 37% (45% among films), against a bar of 15% and 90% for predicting no change", "least_change_taken_as_resolved": "57%"}, "Tauc gap": {"bar": "missed, with an error in a change of 23%, against a bar of 9% and 39% for predicting no change", "least_change_taken_as_resolved": "26%"}, "mean bond length": {"bar": "missed, with an error in a change of 2.7% among films, against a bar of 2% and 22% for predicting no change", "least_change_taken_as_resolved": "4%"}, "mean coordination number": {"bar": "missed, with an error in a change of 13% (15% among films), against a bar of 10% and 69% for predicting no change", "least_change_taken_as_resolved": "17%"}}}, "density_g_per_cm3": {"mean": 3.946, "standard_error": 0.034, "cells": 6}, "youngs_modulus_gpa": {"mean": 117.812, "standard_error": 4.25, "cells": 6}, "refractive_index": {"mean": 1.76, "standard_error": 0.008, "cells": 4}, "static_dielectric_constant": {"mean": 11.989, "standard_error": 0.195, "cells": 4}, "tauc_gap_ev": {"mean": 5.897, "standard_error": 0.043, "cells": 4}, "mean_coordination": {"mean": 5.004, "standard_error": 0.06, "cells": 6}, "mean_bond_length_angstrom": {"mean": 2.011, "standard_error": 0.007, "cells": 6}, "formation_energy_ev_per_atom": {"mean": -3.342, "standard_error": 0.008, "cells": 6}, "reuss_lower_bound_on_youngs_modulus_gpa": 110.972, "neighbours": {"Al": {"O": {"number": 4.385, "median_distance_angstrom": 1.791}}, "La": {"O": {"number": 7.479, "median_distance_angstrom": 2.528}}, "O": {"Al": {"number": 2.339, "median_distance_angstrom": 1.791}, "La": {"number": 0.997, "median_distance_angstrom": 2.528}}}, "spectrum": {"note": "Near and below the gap it includes the defect states that so fast a quench leaves.", "photon_energy_ev": [4.9, 5.4, 5.9, 6.4, 6.9, 7.4, 7.9, 8.4, 8.9], "epsilon_2": [0.0, 0.005, 0.044, 0.164, 0.43, 0.945, 1.636, 2.343, 2.771]}, "notes_on_the_results": {"remarks": ["HSE06's highest filled and lowest empty levels at Γ, which may be a defect's, lie 5.00, 5.05, 5.55, 5.13 eV apart in the cells. It puts the six levels on each side of the gap 1.15 eV further apart, on average, than r²SCAN+U does.", "Tauc's line is fitted to the cells' mean r²SCAN+U spectrum of independent electrons, raised by that much, where α is 30,000 to 200,000 cm⁻¹. α first reaches 10,000 cm⁻¹ at 6.05 eV and 100,000 cm⁻¹ at 7.10 eV.", "The cells' own indices are 1.772, 1.739, 1.757, 1.772, and those cells' mean density is 3.935 g/cm³."]}, "run_times": ["melt and quench on the learned potential PET-MAD-S 1.6 (with VASP's single points, to correct its pressure), 6 runs (100 atoms): 4,714 to 11,483 s each on 4 vCPUs (AMD EPYC, Intel Xeon).", "r²SCAN+rVV10 relaxation in VASP, 6 runs (100 atoms): 334 to 596 s each on 16 vCPUs (AMD EPYC).", "r²SCAN response to a field in VASP, 4 runs (100 atoms): 1,018 to 1,665 s each on 16 vCPUs (AMD EPYC, Intel Xeon).", "r²SCAN+rVV10 force constants in VASP, 4 runs (100 atoms): 538 to 1,005 s each on 16 vCPUs (AMD EPYC, Intel Xeon).", "r²SCAN+rVV10 elastic constants in VASP, 6 runs (100 atoms): 732 to 1,639 s each on 16 vCPUs (AMD EPYC, Intel Xeon).", "HSE06 levels in VASP, 4 runs (100 atoms): 161 to 260 s each on 16 vCPUs (AMD EPYC, Intel Xeon).", "r²SCAN+U levels in VASP, 4 runs (100 atoms): 128 to 161 s each on 4 vCPUs (AMD EPYC).", "r²SCAN+U optical spectrum in VASP, 4 runs (100 atoms): 471 to 675 s each on 16 vCPUs (AMD EPYC)."]}